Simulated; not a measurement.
{"material": "monolayer WSSe (Se side down) on Fe(100)", "family": "contacts to monolayer semiconductors", "design": {"channel": "Se-down-WSSe", "contact": "Fe", "face": "(100)"}, "system": "monolayer WSSe (Se side down) on Fe(100)", "channel": "WSSe (Se side down)", "contact": "Fe", "contact_structure": "bcc", "contact_face": "(100)", "method": "One unstrained sheet on a slab of the contact, relaxed in r²SCAN+rVV10 by our DFT code, with 0.1 eV of Gaussian smearing, from a structure that the learned potential PET-MAD had chosen and relaxed. The free sheet's HSE06 band edges, with spin–orbit shifts from r²SCAN in VASP, are placed by the electrostatic potential at the sheet's innermost atoms. The values are the cells' weighted mean.", "check_against_measurements": {"summary": "Against published spectra of 18 monolayers on clean conductors (such as those of Bruix et al.), hole barriers were 0.20 eV off (root mean square, and 0.64 at worst), and the change from one channel to another 0.13 eV off, while three monolayer transistors' electron barriers (Xing et al. and Liu et al.) were 0.16 to 0.63 eV under the calculated ones. The change from one contact to another is much less sure: in those spectra it was 0.23 eV off, no better than predicting no change (0.20), and in devices, mostly of thicker flakes that were calculated as one sheet, it was 0.34 eV off against 0.42, a gain that rests on one laboratory's series, with only 5 of 14 large calculated changes measured at half their size or more. One more measured contact gave no result, as its relaxation didn't settle. A later comparison, with one spectrum each of MoSSe, WSSe, PtTe₂, phosphorene, arsenene and PbI₂ (such as that of Sakano et al.), was worse: their hole barriers were 0.38 eV off (0.73 for phosphorene), and a change of channel 0.41 eV, against 0.73 for predicting none. Beyond those, only the dichalcogenides of Mo and W, PtSe₂, InSe and GaSe were compared. The other properties, the metallic compounds and most of the other contacts weren't.", "properties": {"electron barrier": {"bar": "missed, with an error of 0.23 eV in a change of contact in spectra, against 0.20 for predicting no change, though it met the bar in devices and, over all the spectra, for a change of channel", "least_change_taken_as_resolved": "0.45 eV"}, "hole barrier": {"bar": "missed, with an error of 0.23 eV in a change of contact in spectra, against 0.20 for predicting no change, though it met the bar in devices and, over all the spectra, for a change of channel", "least_change_taken_as_resolved": "0.45 eV"}}, "failed": {"a barrier's change between two contacts, against spectra": "an error in a change of 0.23 eV, against a bar of 0.40 and 0.20 for predicting no change, though it beat that against devices"}}, "limits": "This is an ideal, clean and static contact to an undoped sheet, unlike a metal that is evaporated straight onto one. The free sheet's edges are moved rigidly, which leaves out the contact's screening of the gap and the mixing of their states. Barriers read from transistors can be far lower. Only pure Fe, Co and Ni have spin, and no charge density wave is looked for, though a contact's free top layer can relax into one. The sheet can shift one thin slab's work function by up to about 0.3 eV.", "notes": ["its edges are moved with the potential at its middle, so once carriers enter a band that lies on one side, the barriers can be off by about 0.3 eV"], "caution": "Some of these results are doubtful; see the notes after them.", "definitions": "The electron barrier is the sheet's conduction edge less the Fermi level, and the hole barrier the Fermi level less its valence edge. The spacing is between the two facing planes of atoms. The work of separation parts the two without letting either relax.", "free_sheet": {"structure": "Janus 2H", "lattice_A": [3.233, 3.233], "ionisation_energy_eV": 5.216, "electron_affinity_eV": 3.286}, "values": {"electron_barrier_eV": 0.643, "hole_barrier_eV": 1.287, "work_function_of_slab_underside_eV": 3.838, "vacuum_level_change_on_adding_sheet_eV": 0.815, "rigid_work_of_separation_J_per_m2": 0.949, "spacing_between_outer_planes_A": 2.506}, "cells": [{"contact_thickness": "6 planes", "contact_strains": [0.0185, -0.02], "area_A2": 81.47, "weight": 0.5, "values": {"electron_barrier_eV": 0.655, "hole_barrier_eV": 1.275, "work_function_of_slab_underside_eV": 3.884, "vacuum_level_change_on_adding_sheet_eV": 0.785, "rigid_work_of_separation_J_per_m2": 0.917, "spacing_between_outer_planes_A": 2.518}, "largest_force_eV_per_A": 0.02, "structure_from_learned_potential": {"cell_A": [[0.0, 5.6, 0.0], [-14.548, -2.8, 0.0], [0.0, 0.0, 25.619]], "symbols": ["W", "S", "Se", "W", "S", "Se", "W", "S", "Se", "W", "S", "Se", "W", "S", "Se", "W", "S", "Se", "W", "S", "Se", "W", "S", "Se", "W", "S", "Se", "Fe", "Fe", "Fe", "Fe", "Fe", "Fe", "Fe", "Fe", "Fe", "Fe", "Fe", "Fe", "Fe", "Fe", "Fe", "Fe", "Fe", "Fe", "Fe", "Fe", "Fe", "Fe", "Fe", "Fe", "Fe", "Fe", "Fe", "Fe", "Fe", "Fe", "Fe", "Fe", "Fe", "Fe", "Fe", "Fe", "Fe", "Fe", "Fe", "Fe", "Fe", "Fe", "Fe", "Fe", "Fe", "Fe", "Fe", "Fe", "Fe", "Fe", "Fe", "Fe", "Fe", "Fe", "Fe", "Fe", "Fe", "Fe", "Fe", "Fe"], "positions_A": [[-22.388, 0.996, 17.083], [-22.396, 2.862, 18.611], [-22.409, 2.851, 15.362], [-19.156, 1.002, 17.091], [-19.158, 2.865, 18.609], [-19.175, 2.83, 15.324], [-20.78, 3.779, 17.079], [-20.772, 5.652, 18.612], [-20.758, 5.65, 15.404], [-15.924, 1.004, 17.095], [-15.923, 2.868, 18.609], [-15.913, 2.823, 15.31], [-17.542, 3.771, 17.071], [-17.541, 5.644, 18.613], [-17.536, 5.652, 15.425], [-12.694, 1.003, 17.098], [-12.687, 2.865, 18.619], [-12.666, 2.836, 15.341], [-14.299, 3.773, 17.078], [-14.311, 5.647, 18.618], [-14.313, 5.65, 15.425], [-9.465, 0.995, 17.085], [-9.45, 2.86, 18.616], [-9.448, 2.854, 15.373], [-11.069, 3.783, 17.088], [-11.077, 5.656, 18.619], [-11.097, 5.649, 15.4], [-0.068, 0.0, 12.982], [-2.882, -0.001, 12.964], [-5.735, 0.0, 12.968], [-8.424, -0.0, 13.074], [-11.665, -0.002, 13.146], [0.005, 2.812, 13.158], [-2.91, 2.818, 13.155], [-5.782, 2.799, 13.138], [-9.019, 2.803, 13.072], [-11.73, 2.798, 12.99], [-1.453, 4.051, 11.878], [-4.348, 4.061, 11.866], [-7.292, -1.595, 11.946], [-10.161, -1.202, 11.955], [-13.113, -1.259, 11.88], [-1.455, 1.56, 11.885], [-4.343, 1.547, 11.869], [-7.294, 1.598, 11.945], [-10.162, 1.206, 11.953], [-13.108, 1.265, 11.878], [-2.91, 2.8, 10.619], [-5.819, 2.8, 10.619], [-8.729, 2.8, 10.619], [-11.639, 2.8, 10.619], [0.0, 0.0, 10.619], [-2.91, 0.0, 10.619], [-5.819, 0.0, 10.619], [-8.729, 0.0, 10.619], [-11.639, 0.0, 10.619], [0.0, 2.8, 10.619], [-4.364, 1.4, 9.361], [-7.274, 1.4, 9.361], [-10.184, 1.4, 9.361], [-13.094, 1.4, 9.361], [-1.455, 4.2, 9.361], [-4.364, 4.2, 9.361], [-7.274, -1.4, 9.361], [-10.184, -1.4, 9.361], [-13.094, -1.4, 9.361], [-1.455, 1.4, 9.361], [-5.819, 0.0, 8.051], [-8.729, 0.0, 8.051], [-11.639, 0.0, 8.051], [0.0, 2.8, 8.051], [-2.91, 2.8, 8.051], [-5.819, 2.8, 8.051], [-8.729, 2.8, 8.051], [-11.639, 2.8, 8.051], [0.0, 0.0, 8.051], [-2.91, 0.0, 8.051], [-7.274, -1.4, 7.0], [-10.184, -1.4, 7.0], [-13.094, -1.4, 7.0], [-1.455, 1.4, 7.0], [-4.364, 1.4, 7.0], [-7.274, 1.4, 7.0], [-10.184, 1.4, 7.0], [-13.094, 1.4, 7.0], [-1.455, 4.2, 7.0], [-4.364, 4.2, 7.0]]}, "structure_after_dft": {"cell_A": [[0.0, 5.6, 0.0], [-14.548, -2.8, 0.0], [0.0, 0.0, 25.619]], "symbols": ["W", "S", "Se", "W", "S", "Se", "W", "S", "Se", "W", "S", "Se", "W", "S", "Se", "W", "S", "Se", "W", "S", "Se", "W", "S", "Se", "W", "S", "Se", "Fe", "Fe", "Fe", "Fe", "Fe", "Fe", "Fe", "Fe", "Fe", "Fe", "Fe", "Fe", "Fe", "Fe", "Fe", "Fe", "Fe", "Fe", "Fe", "Fe", "Fe", "Fe", "Fe", "Fe", "Fe", "Fe", "Fe", "Fe", "Fe", "Fe", "Fe", "Fe", "Fe", "Fe", "Fe", "Fe", "Fe", "Fe", "Fe", "Fe", "Fe", "Fe", "Fe", "Fe", "Fe", "Fe", "Fe", "Fe", "Fe", "Fe", "Fe", "Fe", "Fe", "Fe", "Fe", "Fe", "Fe", "Fe", "Fe", "Fe"], "positions_A": [[-22.382, 1.004, 17.594], [-22.393, 2.871, 19.12], [-22.412, 2.862, 15.869], [-19.153, 1.005, 17.586], [-19.156, 2.873, 19.11], [-19.173, 2.856, 15.853], [-20.781, 3.8, 17.586], [-20.765, 5.664, 19.116], [-20.765, 5.671, 15.872], [-15.925, 1.005, 17.583], [-15.924, 2.874, 19.106], [-15.917, 2.854, 15.847], [-17.542, 3.799, 17.575], [-17.538, 5.661, 19.107], [-17.539, 5.675, 15.866], [-12.696, 1.004, 17.59], [-12.69, 2.872, 19.115], [-12.668, 2.858, 15.861], [-14.302, 3.8, 17.579], [-14.313, 5.662, 19.11], [-14.311, 5.673, 15.868], [-9.466, 1.003, 17.594], [-9.452, 2.869, 19.122], [-9.438, 2.865, 15.873], [-11.066, 3.801, 17.591], [-11.082, 5.667, 19.12], [-11.088, 5.668, 15.874], [-0.022, 0.012, 13.351], [-2.903, 0.009, 13.348], [-5.787, 0.012, 13.356], [-8.685, 0.02, 13.354], [-11.607, 0.025, 13.346], [0.009, 2.824, 13.334], [-2.913, 2.826, 13.331], [-5.844, 2.827, 13.341], [-8.764, 2.822, 13.352], [-11.679, 2.816, 13.355], [-1.454, 4.196, 11.943], [-4.364, 4.194, 11.947], [-7.274, -1.4, 11.95], [-10.183, -1.394, 11.956], [-13.094, -1.39, 11.951], [-1.455, 1.41, 11.947], [-4.364, 1.411, 11.951], [-7.274, 1.408, 11.952], [-10.184, 1.403, 11.955], [-13.095, 1.397, 11.95], [-2.91, 2.8, 10.509], [-5.819, 2.8, 10.509], [-8.729, 2.8, 10.509], [-11.639, 2.8, 10.509], [0.0, 0.0, 10.509], [-2.91, 0.0, 10.509], [-5.819, 0.0, 10.509], [-8.729, 0.0, 10.509], [-11.639, 0.0, 10.509], [0.0, 2.8, 10.509], [-4.364, 1.4, 9.068], [-7.274, 1.4, 9.068], [-10.184, 1.4, 9.068], [-13.094, 1.4, 9.068], [-1.455, 4.2, 9.068], [-4.364, 4.2, 9.068], [-7.274, -1.4, 9.068], [-10.184, -1.4, 9.068], [-13.094, -1.4, 9.068], [-1.455, 1.4, 9.068], [-5.819, 0.0, 7.615], [-8.729, 0.0, 7.615], [-11.639, 0.0, 7.615], [0.0, 2.8, 7.615], [-2.91, 2.8, 7.615], [-5.819, 2.8, 7.615], [-8.729, 2.8, 7.615], [-11.639, 2.8, 7.615], [0.0, 0.0, 7.615], [-2.91, 0.0, 7.615], [-7.274, -1.4, 6.248], [-10.184, -1.4, 6.248], [-13.094, -1.4, 6.248], [-1.455, 1.4, 6.248], [-4.364, 1.4, 6.248], [-7.274, 1.4, 6.248], [-10.184, 1.4, 6.248], [-13.094, 1.4, 6.248], [-1.455, 4.2, 6.248], [-4.364, 4.2, 6.248]]}}, {"contact_thickness": "7 planes", "contact_strains": [0.0185, -0.02], "area_A2": 81.47, "weight": 0.5, "values": {"electron_barrier_eV": 0.63, "hole_barrier_eV": 1.3, "work_function_of_slab_underside_eV": 3.792, "vacuum_level_change_on_adding_sheet_eV": 0.845, "rigid_work_of_separation_J_per_m2": 0.981, "spacing_between_outer_planes_A": 2.495}, "largest_force_eV_per_A": 0.04, "structure_from_learned_potential": {"cell_A": [[0.0, 5.6, 0.0], [-14.548, -2.8, 0.0], [0.0, 0.0, 26.877]], "symbols": ["W", "S", "Se", "W", "S", "Se", "W", "S", "Se", "W", "S", "Se", "W", "S", "Se", "W", "S", "Se", "W", "S", "Se", "W", "S", "Se", "W", "S", "Se", "Fe", "Fe", "Fe", "Fe", "Fe", "Fe", "Fe", "Fe", "Fe", "Fe", "Fe", "Fe", "Fe", "Fe", "Fe", "Fe", "Fe", "Fe", "Fe", "Fe", "Fe", "Fe", "Fe", "Fe", "Fe", "Fe", "Fe", "Fe", "Fe", "Fe", "Fe", "Fe", "Fe", "Fe", "Fe", "Fe", "Fe", "Fe", "Fe", "Fe", "Fe", "Fe", "Fe", "Fe", "Fe", "Fe", "Fe", "Fe", "Fe", "Fe", "Fe", "Fe", "Fe", "Fe", "Fe", "Fe", "Fe", "Fe", "Fe", "Fe", "Fe", "Fe", "Fe", "Fe", "Fe", "Fe", "Fe", "Fe", "Fe", "Fe"], "positions_A": [[-22.384, 0.996, 18.341], [-22.393, 2.862, 19.869], [-22.407, 2.85, 16.618], [-19.153, 1.002, 18.346], [-19.154, 2.866, 19.863], [-19.174, 2.829, 16.577], [-20.777, 3.78, 18.336], [-20.767, 5.653, 19.869], [-20.757, 5.65, 16.66], [-15.921, 1.004, 18.346], [-15.921, 2.867, 19.859], [-15.91, 2.822, 16.557], [-17.539, 3.772, 18.322], [-17.537, 5.644, 19.865], [-17.534, 5.652, 16.676], [-12.692, 1.003, 18.353], [-12.686, 2.865, 19.874], [-12.662, 2.836, 16.598], [-14.297, 3.774, 18.33], [-14.31, 5.647, 19.871], [-14.308, 5.651, 16.676], [-9.463, 0.995, 18.343], [-9.447, 2.86, 19.874], [-9.445, 2.853, 16.63], [-11.065, 3.784, 18.345], [-11.076, 5.657, 19.877], [-11.094, 5.649, 16.656], [-0.08, -0.0, 14.261], [-2.874, -0.002, 14.243], [-5.737, 0.001, 14.247], [-8.436, -0.001, 14.335], [-11.672, -0.004, 14.403], [0.014, 2.811, 14.409], [-2.919, 2.817, 14.405], [-5.777, 2.797, 14.396], [-9.009, 2.803, 14.333], [-11.728, 2.797, 14.267], [-1.453, 4.056, 13.132], [-4.351, 4.082, 13.119], [-7.288, -1.587, 13.194], [-10.166, -1.21, 13.202], [-13.112, -1.283, 13.132], [-1.456, 1.555, 13.139], [-4.344, 1.526, 13.121], [-7.29, 1.59, 13.192], [-10.167, 1.213, 13.201], [-13.108, 1.288, 13.13], [-2.91, 2.8, 11.876], [-5.819, 2.8, 11.876], [-8.729, 2.8, 11.876], [-11.639, 2.8, 11.876], [0.0, 0.0, 11.876], [-2.91, 0.0, 11.876], [-5.819, 0.0, 11.876], [-8.729, 0.0, 11.876], [-11.639, 0.0, 11.876], [0.0, 2.8, 11.876], [-4.364, 1.4, 10.625], [-7.274, 1.4, 10.625], [-10.184, 1.4, 10.625], [-13.094, 1.4, 10.625], [-1.455, 4.2, 10.625], [-4.364, 4.2, 10.625], [-7.274, -1.4, 10.625], [-10.184, -1.4, 10.625], [-13.094, -1.4, 10.625], [-1.455, 1.4, 10.625], [-5.819, 0.0, 9.362], [-8.729, 0.0, 9.362], [-11.639, 0.0, 9.362], [0.0, 2.8, 9.362], [-2.91, 2.8, 9.362], [-5.819, 2.8, 9.362], [-8.729, 2.8, 9.362], [-11.639, 2.8, 9.362], [0.0, 0.0, 9.362], [-2.91, 0.0, 9.362], [-7.274, -1.4, 8.063], [-10.184, -1.4, 8.063], [-13.094, -1.4, 8.063], [-1.455, 1.4, 8.063], [-4.364, 1.4, 8.063], [-7.274, 1.4, 8.063], [-10.184, 1.4, 8.063], [-13.094, 1.4, 8.063], [-1.455, 4.2, 8.063], [-4.364, 4.2, 8.063], [-8.729, 2.8, 7.0], [-11.639, 2.8, 7.0], [0.0, 0.0, 7.0], [-2.91, 0.0, 7.0], [-5.819, 0.0, 7.0], [-8.729, 0.0, 7.0], [-11.639, 0.0, 7.0], [0.0, 2.8, 7.0], [-2.91, 2.8, 7.0], [-5.819, 2.8, 7.0]]}, "structure_after_dft": {"cell_A": [[0.0, 5.6, 0.0], [-14.548, -2.8, 0.0], [0.0, 0.0, 26.877]], "symbols": ["W", "S", "Se", "W", "S", "Se", "W", "S", "Se", "W", "S", "Se", "W", "S", "Se", "W", "S", "Se", "W", "S", "Se", "W", "S", "Se", "W", "S", "Se", "Fe", "Fe", "Fe", "Fe", "Fe", "Fe", "Fe", "Fe", "Fe", "Fe", "Fe", "Fe", "Fe", "Fe", "Fe", "Fe", "Fe", "Fe", "Fe", "Fe", "Fe", "Fe", "Fe", "Fe", "Fe", "Fe", "Fe", "Fe", "Fe", "Fe", "Fe", "Fe", "Fe", "Fe", "Fe", "Fe", "Fe", "Fe", "Fe", "Fe", "Fe", "Fe", "Fe", "Fe", "Fe", "Fe", "Fe", "Fe", "Fe", "Fe", "Fe", "Fe", "Fe", "Fe", "Fe", "Fe", "Fe", "Fe", "Fe", "Fe", "Fe", "Fe", "Fe", "Fe", "Fe", "Fe", "Fe", "Fe", "Fe", "Fe"], "positions_A": [[-22.387, 1.006, 18.913], [-22.397, 2.876, 20.438], [-22.423, 2.865, 17.188], [-19.159, 1.008, 18.894], [-19.158, 2.877, 20.417], [-19.187, 2.858, 17.16], [-20.788, 3.804, 18.9], [-20.766, 5.668, 20.43], [-20.775, 5.675, 17.187], [-15.931, 1.008, 18.885], [-15.932, 2.877, 20.408], [-15.922, 2.857, 17.149], [-17.549, 3.802, 18.876], [-17.541, 5.662, 20.41], [-17.547, 5.678, 17.171], [-12.703, 1.007, 18.902], [-12.701, 2.876, 20.426], [-12.668, 2.86, 17.172], [-14.308, 3.802, 18.884], [-14.324, 5.664, 20.416], [-14.313, 5.677, 17.176], [-9.474, 1.006, 18.915], [-9.458, 2.874, 20.442], [-9.443, 2.869, 17.193], [-11.071, 3.805, 18.909], [-11.092, 5.671, 20.438], [-11.091, 5.672, 17.192], [0.01, 0.015, 14.676], [-2.918, 0.013, 14.666], [-5.818, 0.014, 14.693], [-8.672, 0.028, 14.705], [-11.559, 0.028, 14.688], [0.057, 2.816, 14.657], [-2.938, 2.823, 14.65], [-5.893, 2.824, 14.674], [-8.801, 2.829, 14.701], [-11.66, 2.817, 14.705], [-1.45, 4.195, 13.294], [-4.376, 4.195, 13.29], [-7.283, -1.401, 13.285], [-10.179, -1.391, 13.289], [-13.082, -1.388, 13.289], [-1.453, 1.412, 13.298], [-4.373, 1.412, 13.294], [-7.282, 1.412, 13.284], [-10.18, 1.402, 13.289], [-13.082, 1.395, 13.288], [-2.91, 2.8, 11.856], [-5.819, 2.8, 11.856], [-8.729, 2.8, 11.856], [-11.639, 2.8, 11.856], [0.0, 0.0, 11.856], [-2.91, 0.0, 11.856], [-5.819, 0.0, 11.856], [-8.729, 0.0, 11.856], [-11.639, 0.0, 11.856], [0.0, 2.8, 11.856], [-4.364, 1.4, 10.423], [-7.274, 1.4, 10.423], [-10.184, 1.4, 10.423], [-13.094, 1.4, 10.423], [-1.455, 4.2, 10.423], [-4.364, 4.2, 10.423], [-7.274, -1.4, 10.423], [-10.184, -1.4, 10.423], [-13.094, -1.4, 10.423], [-1.455, 1.4, 10.423], [-5.819, 0.0, 8.996], [-8.729, 0.0, 8.996], [-11.639, 0.0, 8.996], [0.0, 2.8, 8.996], [-2.91, 2.8, 8.996], [-5.819, 2.8, 8.996], [-8.729, 2.8, 8.996], [-11.639, 2.8, 8.996], [0.0, 0.0, 8.996], [-2.91, 0.0, 8.996], [-7.274, -1.4, 7.548], [-10.184, -1.4, 7.548], [-13.094, -1.4, 7.548], [-1.455, 1.4, 7.548], [-4.364, 1.4, 7.548], [-7.274, 1.4, 7.548], [-10.184, 1.4, 7.548], [-13.094, 1.4, 7.548], [-1.455, 4.2, 7.548], [-4.364, 4.2, 7.548], [-8.729, 2.8, 6.194], [-11.639, 2.8, 6.194], [0.0, 0.0, 6.194], [-2.91, 0.0, 6.194], [-5.819, 0.0, 6.194], [-8.729, 0.0, 6.194], [-11.639, 0.0, 6.194], [0.0, 2.8, 6.194], [-2.91, 2.8, 6.194], [-5.819, 2.8, 6.194]]}}], "notes_on_the_results": {"notes": ["the sheet is polar, so its ionisation energy and affinity are those of the side that faces the contact; on the free sheet's far side the vacuum level differs from that side's by +0.71 eV, in r²SCAN", "some of the sheet's atoms lie about a bond's length from the contact's, so mixed states may lie in its gap"]}, "run_times": ["starting structure from the learned potential PET-MAD, 2 runs (87 to 97 atoms): 41 to 44 s each on 16 vCPUs (Intel Xeon).", "r²SCAN+rVV10 relaxation in our DFT code, 2 runs (87 to 97 atoms): 3,223 to 4,036 s each on 60 vCPUs (AMD EPYC).", "r²SCAN+rVV10 single point in our DFT code, 2 runs (87 to 97 atoms): 1,086 to 2,546 s each on 60 vCPUs (AMD EPYC, Intel Xeon).", "r²SCAN+rVV10 single points on the whole and its two parts in our DFT code, 2 runs (87 to 97 atoms): 658 to 1,491 s each on 60 vCPUs (AMD EPYC)."]}